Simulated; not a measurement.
{"formula": "CaSb2F8", "space_group": "C2/m", "property": "shifts of the vibrations at Γ with pressure", "method": {"name": "harmonic modes at Γ, from force constants by displacements in r²SCAN+rVV10, in cells with 2% less and more volume, with the shape and atoms relaxed", "program": "The DFT code, with our own scripts for the modes and their slopes", "known_error": "In our tests on 14 insulators without moments, half of 62 measured slopes, all under 10 cm⁻¹ per GPa, were met within 0.4, and nine in ten within 1.1."}, "notes": ["A Grüneisen parameter is −d ln ν/d ln V, and a slope is that times the frequency over the bulk modulus, both at zero pressure and 0 K.", "In our tests, two codes' Grüneisen parameters differed by up to 0.15 for lines above 170 cm⁻¹, and mostly by up to 0.4 for those from 90 to 150, and none under 90 was compared. For a line near 90 cm⁻¹ that pressure softens fast, they were −5.9 and −4.4.", "Polar modes are taken at their transverse frequencies.", "The cell's angles change too, so the axes' changes needn't add up to the volume's.", "Wavevectors q are in the reciprocal axes of the conventional cell.", "The values leave out spin–orbit coupling.", "The remaining notes are on the crystal's structure and ground state.", "The gap of a halide in r²SCAN+rVV10 is typically 25 to 35% too narrow, by our tests."], "caution": "Some of these results are doubtful; see the notes after them.", "values": {"highest_mode_slope_cm-1_per_GPa": 6.8, "highest_mode_gruneisen_parameter": 0.4, "least_gruneisen_parameter_of_modes_from_50_cm-1": -1.8, "modes": [{"frequency_cm-1": 69, "symmetry": "Bg", "allowed_in": "Raman", "gruneisen_parameter": 2.2, "slope_cm-1_per_GPa": 4.7, "kinetic_energy_and_motion": "F 85%, Sb 15%"}, {"frequency_cm-1": 69, "symmetry": "Au", "allowed_in": "infrared", "gruneisen_parameter": -1.8, "slope_cm-1_per_GPa": -3.8, "kinetic_energy_and_motion": "F 86%; turns SbF₄ groups"}, {"frequency_cm-1": 83, "symmetry": "Au", "allowed_in": "infrared", "gruneisen_parameter": -1.5, "slope_cm-1_per_GPa": -3.9, "kinetic_energy_and_motion": "F 92%; turns SbF₄ groups"}, {"frequency_cm-1": 99, "symmetry": "Bu", "allowed_in": "infrared", "gruneisen_parameter": 0.1, "slope_cm-1_per_GPa": 0.5, "kinetic_energy_and_motion": "F 77%; turns SbF₄ groups"}, {"frequency_cm-1": 105, "symmetry": "Ag", "allowed_in": "Raman", "gruneisen_parameter": 1.2, "slope_cm-1_per_GPa": 4.0, "kinetic_energy_and_motion": "Sb 62%, F 38%; shifts SbF₄ groups"}, {"frequency_cm-1": 105, "symmetry": "Bg", "allowed_in": "Raman", "gruneisen_parameter": 1.2, "slope_cm-1_per_GPa": 3.8, "kinetic_energy_and_motion": "F 68%, Sb 32%; turns SbF₄ groups"}, {"frequency_cm-1": 105, "symmetry": "Ag", "allowed_in": "Raman", "gruneisen_parameter": 1.7, "slope_cm-1_per_GPa": 5.5, "kinetic_energy_and_motion": "Sb 74%, F 26%; shifts SbF₄ groups"}, {"frequency_cm-1": 134, "symmetry": "Bu", "allowed_in": "infrared", "gruneisen_parameter": 1.2, "slope_cm-1_per_GPa": 4.9, "kinetic_energy_and_motion": "F 54%, Ca 25%, Sb 21%; bends SbF₄ groups"}, {"frequency_cm-1": 136, "symmetry": "Bg", "allowed_in": "Raman", "gruneisen_parameter": 0.5, "slope_cm-1_per_GPa": 2.2, "kinetic_energy_and_motion": "F 87%"}, {"frequency_cm-1": 169, "symmetry": "Ag", "allowed_in": "Raman", "gruneisen_parameter": 1.1, "slope_cm-1_per_GPa": 5.7, "kinetic_energy_and_motion": "F 80%, Sb 20%; bends SbF₄ groups"}, {"frequency_cm-1": 182, "symmetry": "Bu", "allowed_in": "infrared", "gruneisen_parameter": 0.84, "slope_cm-1_per_GPa": 4.8, "kinetic_energy_and_motion": "F 73%, Ca 22%; bends SbF₄ groups"}, {"frequency_cm-1": 203, "symmetry": "Au", "allowed_in": "infrared", "gruneisen_parameter": 0.57, "slope_cm-1_per_GPa": 3.6, "kinetic_energy_and_motion": "F 89%; bends SbF₄ groups"}, {"frequency_cm-1": 214, "symmetry": "Ag", "allowed_in": "Raman", "gruneisen_parameter": 1.04, "slope_cm-1_per_GPa": 6.9, "kinetic_energy_and_motion": "F 98%; bends SbF₄ groups"}, {"frequency_cm-1": 240, "symmetry": "Bu", "allowed_in": "infrared", "gruneisen_parameter": 0.66, "slope_cm-1_per_GPa": 5.0, "kinetic_energy_and_motion": "F 38%, Ca 36%, Sb 27%"}, {"frequency_cm-1": 247, "symmetry": "Ag", "allowed_in": "Raman", "gruneisen_parameter": 0.89, "slope_cm-1_per_GPa": 6.8, "kinetic_energy_and_motion": "F 80%, Sb 20%; bends SbF₄ groups"}, {"frequency_cm-1": 260, "symmetry": "Au", "allowed_in": "infrared", "gruneisen_parameter": -0.06, "slope_cm-1_per_GPa": -0.5, "kinetic_energy_and_motion": "Ca 42%, F 36%, Sb 21%"}, {"frequency_cm-1": 261, "symmetry": "Bg", "allowed_in": "Raman", "gruneisen_parameter": 1.09, "slope_cm-1_per_GPa": 8.9, "kinetic_energy_and_motion": "F 80%, Sb 20%; bends SbF₄ groups"}, {"frequency_cm-1": 264, "symmetry": "Bu", "allowed_in": "infrared", "gruneisen_parameter": 1.04, "slope_cm-1_per_GPa": 8.6, "kinetic_energy_and_motion": "F 82%, Ca 17%; bends SbF₄ groups"}, {"frequency_cm-1": 271, "symmetry": "Bg", "allowed_in": "Raman", "gruneisen_parameter": 0.72, "slope_cm-1_per_GPa": 6.0, "kinetic_energy_and_motion": "F 96%; bends SbF₄ groups"}, {"frequency_cm-1": 278, "symmetry": "Au", "allowed_in": "infrared", "gruneisen_parameter": 0.26, "slope_cm-1_per_GPa": 2.2, "kinetic_energy_and_motion": "F 87%; bends SbF₄ groups"}, {"frequency_cm-1": 292, "symmetry": "Bu", "allowed_in": "infrared", "gruneisen_parameter": 0.96, "slope_cm-1_per_GPa": 8.8, "kinetic_energy_and_motion": "Ca 64%, F 34%"}, {"frequency_cm-1": 328, "symmetry": "Ag", "allowed_in": "Raman", "gruneisen_parameter": 0.52, "slope_cm-1_per_GPa": 5.3, "kinetic_energy_and_motion": "F 99%; bends SbF₄ groups"}, {"frequency_cm-1": 335, "symmetry": "Au", "allowed_in": "infrared", "gruneisen_parameter": 0.97, "slope_cm-1_per_GPa": 10.1, "kinetic_energy_and_motion": "F 75%, Ca 24%"}, {"frequency_cm-1": 346, "symmetry": "Bg", "allowed_in": "Raman", "gruneisen_parameter": 0.66, "slope_cm-1_per_GPa": 7.2, "kinetic_energy_and_motion": "F 85%, Sb 15%; stretches Sb–F antisymmetrically"}, {"frequency_cm-1": 422, "symmetry": "Bu", "allowed_in": "infrared", "gruneisen_parameter": 0.24, "slope_cm-1_per_GPa": 3.1, "kinetic_energy_and_motion": "F 94%; stretches Sb–F antisymmetrically"}, {"frequency_cm-1": 432, "symmetry": "Ag", "allowed_in": "Raman", "gruneisen_parameter": 0.43, "slope_cm-1_per_GPa": 5.7, "kinetic_energy_and_motion": "F 99%; stretches Sb–F antisymmetrically"}, {"frequency_cm-1": 459, "symmetry": "Bu", "allowed_in": "infrared", "gruneisen_parameter": 0.19, "slope_cm-1_per_GPa": 2.7, "kinetic_energy_and_motion": "F 91%; stretches Sb–F antisymmetrically"}, {"frequency_cm-1": 477, "symmetry": "Ag", "allowed_in": "Raman", "gruneisen_parameter": -0.16, "slope_cm-1_per_GPa": -2.4, "kinetic_energy_and_motion": "F 89%; stretches Sb–F"}, {"frequency_cm-1": 531, "symmetry": "Bu", "allowed_in": "infrared", "gruneisen_parameter": 0.02, "slope_cm-1_per_GPa": 0.3, "kinetic_energy_and_motion": "F 87%; stretches Sb–F"}, {"frequency_cm-1": 546, "symmetry": "Ag", "allowed_in": "Raman", "gruneisen_parameter": 0.4, "slope_cm-1_per_GPa": 6.8, "kinetic_energy_and_motion": "F 90%; stretches Sb–F"}], "bulk_modulus_GPa": 32, "percent_change_of_axes_for_1_percent_of_volume": {"a": 0.3, "b": 0.23, "c": 0.51}}, "structure": {"cell": {"a": 9.615, "b": 7.192, "c": 5.158, "beta": 106.9}, "sites": [["Ca", "2a", 0, 0, 0], ["Sb", "4i", 0.3389, 0, 0.6805], ["F", "4i", 0.1377, 0, 0.7041], ["F", "4i", 0.3891, 0, 0.0806], ["F", "8j", 0.1554, 0.2121, 0.2395]], "relaxed_in": "r²SCAN+rVV10", "starting_structure": "a calculated one from the Alexandria database"}, "ground_state": {"method": "r²SCAN+rVV10", "program": "dft", "energy_above_hull_meV_per_atom": 23, "magnetic_order": "none"}, "notes_on_the_results": {"notes": ["Its harmonic spectrum, by frozen waves, leaves it unsettled whether any mode is imaginary. The lowest came out at 16i cm⁻¹ at q = (0, 0, 1/2)."]}, "run_times": {"this_property": ["r²SCAN+rVV10 relaxation in a fixed cell, 7 runs (11 atoms, 224 k-points): from 7 s (1 step) to 22 s (5 steps) on 16 vCPUs (AMD EPYC), summing to 1.7 min.", "r²SCAN+rVV10 finite-difference Γ-point phonons with their ground state, 3 runs (11 atoms, 60 k-points): 29 to 45 s each on 16 vCPUs, summing to 1.8 min.", "Together these used 56 vCPU-minutes."]}}